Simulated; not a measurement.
{"formula": "Mg4GeSi", "space_group": "P4/mmm", "property": "refractive index and optical absorption", "method": {"name": "r²SCAN by independent particles, moved to HSE06's gap, without excitons, local fields, phonons or spin–orbit coupling", "program": "dft", "known_error": "In our tests on 54 crystals with direct gaps over 1.2 eV, it missed the refractive index measured below the gap by 3% on average, while Abbe numbers were about a quarter too high, and absorption near the edge was often only half the measured."}, "caution": "Some of these results are doubtful; see the notes after them.", "values": {"refractive_index_at_long_wavelengths": 3.61, "electronic_permittivity": 13.1, "refractive_index_at_589_nm": 4.69, "refractive_index_at_589_nm_by_polarisation": {"across c": 4.69, "along c": 4.7}, "birefringence_at_long_wavelengths": 0.001, "birefringence_at_589_nm": 0.008, "abbe_number": null, "onset_of_direct_absorption_at_1_per_μm_eV": 2.25, "onset_above_band_gap_eV": 1.81, "onset_of_direct_absorption_at_10_per_μm_eV": 2.48, "direct_absorption_at_589_nm_per_μm": 0.16, "efficiency_of_an_ideal_solar_cell_0.5_μm_thick_by_direct_absorption_percent": 1.9}, "structure": {"cell": {"a": 4.491, "c": 6.352}, "sites": [["Mg", "4i", 0, 0.5, 0.2507], ["Ge", "1a", 0, 0, 0], ["Si", "1d", 0.5, 0.5, 0.5]], "relaxed_in": "r²SCAN", "starting_structure": "a calculated one from the Open Quantum Materials Database"}, "ground_state": {"method": "r²SCAN", "program": "dft", "energy_above_hull_meV_per_atom": 0, "magnetic_order": "none"}, "notes_on_the_results": {"notes": ["Every transition is moved up by 0.10 eV, which makes the least direct gap 0.53 eV, as in HSE06. The band gap in HSE06 is 0.44 eV, and without phonons nothing is absorbed between the two.", "The transition across r²SCAN's least direct gap, at Γ, is weak: its Kane energy 2|p|²/m is 0.11 eV, as a mean over polarisations (0.13 across c and 0.09 along c). That is summed over the 3 transitions within about 0.03 eV of the lowest. The first transition at that point whose mean Kane energy is 1 eV or more lies 1.66 eV higher.", "Direct absorption that is under 1 per μm, but can still matter in a thick piece, begins at the least direct gap of 0.53 eV.", "The polarisations' onsets lie close together: their spread, from where one reaches 1 per μm to where all do, is 0.01 eV.", "Up to 8 eV, the mean ε₂, smoothed, has a peak of 56 at 3.2 eV.", "Light of 589 nm lies above the direct gap, so the index there is the real part of a complex one, which we haven't tested and which can change fast with the wavelength. The mean index rises by 1.8420 from 656 to 486 nm, for an Abbe number of 2.0, which doesn't count, since the crystal absorbs at or near those wavelengths.", "Sunlight (AM1.5G) offers 66.8 mA/cm² above the band gap of 0.44 eV, of which a film 500 nm thick on a mirror, with no reflection at its front, absorbs 13.9 by direct transitions. With only the radiative loss of a perfect absorber with that gap, a film's efficiency would be 1.9%.", "The onsets share the error of HSE06's gap. In our tests on 27 semiconductors to which it gave under 1 eV, HSE06 missed the measured gap by 0.2 eV on average.", "The remaining notes are on the crystal's structure and ground state.", "In r²SCAN, a gap as narrow as this crystal's is often half the real one, or less."]}, "run_times": {"this_property": ["HSE06 single point with band energies (6 atoms, 108 k-points, bands at 2 k-points): 17 s on 16 vCPUs (AMD EPYC).", "r²SCAN single point with independent-particle optics, 2 runs (6 atoms, 256 k-points): 8 s (1 k-point for the optics, 9 empty bands) and 65 s (25 empty bands) on 4 vCPUs (AMD EPYC).", "Together these used 9.4 vCPU-minutes."]}}